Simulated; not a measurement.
{"formula": "CsNa2Sb", "space_group": "Pmmn", "property": "relaxed structure and formation energy", "method": {"name": "r²SCAN+rVV10", "program": "our DFT code"}, "notes": ["A learned potential took the relaxation's first steps, and DFT finished it. No distortion of lower symmetry was looked for, except any that an order of spins or orbitals brings, so the crystal may be unstable against one.", "The values with spin–orbit coupling rest on a further run, with no atom moved. All the others leave it out.", "The hull is built from a list of measured and predicted phases of these elements, in the same method. Most of those were relaxed by a learned potential and then loosely by DFT, which in a few left the potential's cell as it was.", "The formation energy is relative to bcc Cs, bcc Na and rhombohedral Sb.", "Without spin–orbit coupling, a narrow gap in r²SCAN+rVV10 of a compound of Sb, Te, Hg or Tl can be too wide as well as too narrow."], "structure": {"origin_choice": 2, "cell": {"a": 5.37, "b": 7.629, "c": 7.425}, "sites": [["Cs", "2a", 0.25, 0.25, 0.0953], ["Na", "4e", 0.25, 0.0395, 0.6104], ["Sb", "2b", 0.25, 0.75, 0.3079]], "relaxed_in": "r²SCAN+rVV10", "before_relaxation": {"source": "a calculated one, made by putting other elements into a structure from the Materials Project or the Crystallography Open Database and relaxing it with the learned potential PET-OMat", "space_group": "Pmmn", "origin_choice": 2, "cell": {"a": 5.444, "b": 7.874, "c": 7.447}, "sites": [["Cs", "2a", 0.25, 0.25, 0.0992], ["Na", "4e", 0.25, 0.042, 0.6082], ["Sb", "2b", 0.25, 0.75, 0.3095]]}}, "values": {"formation_energy_eV_per_atom": -0.562, "energy_above_hull_meV_per_atom": 5, "cohesive_energy_eV_per_atom": 2.02, "band_gap_eV": 0.87, "gap_is_direct": false, "least_direct_gap_eV": 0.88, "density_g_per_cm3": 3.28, "volume_Å3_per_atom": 38.02, "magnetic_order": "none", "formation_energy_with_spin_orbit_eV_per_atom": -0.563, "band_gap_with_spin_orbit_eV": 0.79, "least_direct_gap_with_spin_orbit_eV": 0.79, "dimensions_of_bonding": 3, "is_polar": false, "nearest_neighbours_Å": {"Na–Sb": 3.15, "Cs–Na": 3.94}, "neighbours": {"Cs": "8 Na (2 at 3.94, 4 at 4.11 and 2 at 4.15 Å), 4 Sb (2 at 4.02 and 2 at 4.13 Å) and 4 Cs at 4.87 Å", "Na": "3 Sb (1 at 3.15 and 2 at 3.19 Å), 3 Na (2 at 3.20 and 1 at 3.21 Å) and 4 Cs (1 at 3.94, 2 at 4.11 and 1 at 4.15 Å)", "Sb": "6 Na (2 at 3.15 and 4 at 3.19 Å) and 4 Cs (2 at 4.02 and 2 at 4.13 Å)"}, "lowest_mixture_of_other_formulas": [{"formula": "Na3Sb", "space_group": "P6_3/mmc", "share_of_atoms": 0.5, "formation_energy_eV_per_atom": -0.56, "structure_is_from": "the Materials Project"}, {"formula": "Cs2NaSb", "space_group": "P6_3/mmc", "share_of_atoms": 0.5, "formation_energy_eV_per_atom": -0.574, "structure_is_from": "OQMD"}], "energy_above_that_mixture_meV_per_atom": 5}, "notes_on_the_results": {"notes": ["An estimate puts this formula's other structure higher. It rests on a stored DFT result in VASP's r²SCAN+rVV10, shifted by a fit to the scale of our DFT code's r²SCAN+rVV10. Only the shift depends on a structure that a learned potential relaxed. The nearest is in space group Fm-3m, and is estimated to lie about 40 meV per atom higher.", "The relaxed crystal is itself among the listed phases, one from OQMD.", "No moments survive from a start with parallel spins.", "The band gap is indirect, from the zone-boundary point k = (0, 0, 0.5) to Γ. The least direct gap lies at Γ. Here k is in the reciprocal axes of the conventional cell."], "on_the_method": {"known_error": "On compounds with a large volume per atom in our tests, it missed measured formation enthalpies by 0.06 eV per atom and volumes by 1.7% on average. Its competing phases and elements may have used any of our builds. Put on one zero, their energies agreed within 0.13 meV per atom in nine of ten, but about one magnetic run in fifty ended in another state."}}, "run_times": {"relaxation_and_ground_state": ["Our DFT code, r²SCAN+rVV10 single point, 2 runs (8 atoms): 8 s (48 k-points) and 16 s (36 k-points, spin-polarised) on 4 vCPUs (AMD EPYC).", "Our DFT code, r²SCAN+rVV10 relaxation, 2 runs (8 atoms): 7 s (128 k-points, 2 steps) and 11 s (72 k-points, 7 steps) on 16 vCPUs.", "Our DFT code, r²SCAN+rVV10 single point with band energies (8 atoms, 72 k-points, bands at 103 k-points): 7 s on 16 vCPUs (Intel Xeon).", "Our DFT code, r²SCAN+rVV10 single point with band energies (8 atoms, 72 k-points, bands at 11 k-points): 12 s on 4 vCPUs (AMD EPYC).", "Our DFT code, r²SCAN+rVV10+SOC single point with band energies (8 atoms, 48 k-points, bands at 13 k-points): 7 s on 16 vCPUs (AMD EPYC).", "Together these used 11 vCPU-minutes."]}}